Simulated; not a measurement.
{"formula": "AgV4S8", "space_group": "Pm", "property": "orbital make-up of the electronic states", "method": {"name": "r²SCAN+rVV10, with Löwdin's projections of the states", "program": "our DFT code", "known_error": "In our tests on 61 crystals, our DFT code and VASP agreed within 0.05 eV on a centre and 1 point on a share nine times in ten, but another choice of orbitals often changes a share by 10 to 60% of itself, and typically moves a centre by 0.1 eV, or by 0.3 for an early metal's d and 0.7 for a metal's p."}, "notes": ["Our DFT code projects the states on free atoms' orbitals, made orthogonal by Löwdin's method, and our own script averages over energy, so counts and shares are approximate.", "A shell's centre is the mean energy of the middle 80% of its filled states, over all its element's atoms, and its marks are the means around their 10% and 90% points. Its count includes its share of the bonds, so a formally empty shell has one too.", "Energies are from the Fermi level, and states are counted down to −12 eV, or −17 for V 3d and S 3p. A shell may have gaps between its marks, so its centre is a mean and needn't be a level. Weight in a distant band can pull a mark far out, and the centre too.", "Densities of states are of both spins, and are converged to about 5%, except beside narrow peaks and in dips. Those at the Fermi level are averaged over about 0.1 eV, so beside a steep edge they take in its tail.", "The rest of the states lies in shells that aren't named, such as most elements' outer s, or in no orbital, as between the atoms. Most metals' empty p shells aren't projected on, so their neighbours' counts and shares take in part of that weight.", "The remaining notes are on the crystal's structure and ground state.", "Without a U, r²SCAN+rVV10 can turn an insulating sulfide or selenide with moments into a metal, as r²SCAN did GaV₄S₈ in our tests, though most such metals had no gap in HSE06 either.", "r²SCAN+rVV10 can give a metal moments that are too large, or that the real one lacks, and can choose the wrong order."], "structure": {"cell": {"a": 5.556, "b": 3.195, "c": 13.135, "beta": 97.98}, "sites": [["Ag", "1a", 0, 0, 0], ["V", "1a", 0.0786, 0, 0.2584], ["V", "1a", 0.228, 0, 0.7065], ["V", "1b", 0.5659, 0.5, 0.2573], ["V", "1b", 0.7135, 0.5, 0.7061], ["S", "1a", 0.372, 0, 0.1425], ["S", "1a", 0.4447, 0, 0.3697], ["S", "1a", 0.8512, 0, 0.597], ["S", "1a", 0.9239, 0, 0.8168], ["S", "1b", 0.3481, 0.5, 0.5938], ["S", "1b", 0.4239, 0.5, 0.8217], ["S", "1b", 0.8667, 0.5, 0.1452], ["S", "1b", 0.9418, 0.5, 0.3677]], "relaxed_in": "r²SCAN+rVV10", "starting_structure": "a guess, made by putting other elements into another crystal's structure, and relaxing or resizing it with learned potentials"}, "values": {"filled_shells": {"Ag 4d": {"electrons_per_atom": 9.8, "centre_eV": -4.05, "lower_mark_eV": -5.6, "upper_mark_eV": -2.5}, "V 3d": {"electrons_per_atom": 3.8, "centre_eV": -2.57, "lower_mark_eV": -6.9, "upper_mark_eV": -0.5}, "S 3p": {"electrons_per_atom": 4.5, "centre_eV": -3.55, "lower_mark_eV": -5.9, "upper_mark_eV": -1.5}}, "states_at_the_fermi_level_per_eV_per_atom": 0.16, "mean_states_per_eV_per_atom_in_ranges_from_the_fermi_level": {"−1.5 to 0 eV": 0.46, "−0.3 to 0 eV": 0.14, "0 to 0.3 eV": 0.27, "0 to 1.5 eV": 0.43}, "shares_at_the_fermi_level_percent": {"V 3d": 81, "S 3p": 14, "the rest": 5}, "states_at_the_fermi_level_per_eV_per_atom_of_its_element": {"Ag 4d": 0.007, "V 3d": 0.42, "S 3p": 0.036}}, "ground_state": {"method": "r²SCAN+rVV10", "program": "our DFT code", "energy_above_hull_meV_per_atom": 21, "magnetic_order": "antiferromagnetic"}, "notes_on_the_results": {"notes": ["Within 1.5 eV of the Fermi level the density of states, per eV and atom and averaged over about 0.1 eV, is highest (0.78) at −0.65 eV. It stays above half of that from −0.88 to −0.38 eV. Within 1.5 eV of the Fermi level it is lowest (0.13) at −0.10 eV.", "The remaining notes are on the crystal's structure and ground state.", "Another structure of this formula, one from Alexandria in space group C2/m, lies 9 meV per atom below the crystal."]}, "run_times": {"this_property": ["Our DFT code, r²SCAN+rVV10 single point with density of states (26 atoms, 132 k-points, 630-point k-mesh for the density of states, spin-polarised): 4.4 min on 16 vCPUs (AMD EPYC)."]}}